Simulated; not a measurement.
{"material": "amorphous HfO₂", "defect": "Co in place of Hf", "method": "These results are calculated by density functional theory, in the hybrid HSE06 unless a key names another functional. The film is modelled by 6 periodic cells, with no surface, which were chosen from 12 for a low energy and a wide gap. First the learned potential PET-MAD-S 1.6 quenched them from the melt at about 70 K/ps, with springs to keep hot anions from pairing. r²SCAN then aged each by keeping whichever of over 100 local disturbances lowered it, and r²SCAN+rVV10 relaxed it to zero stress. Plain r²SCAN then relaxed its atoms once more. Each site is a random Hf atom of a cell. The film only relaxes about the defect, and isn't melted or annealed with it, so an impurity that was there during growth may be bonded otherwise. Our plane-wave PAW DFT code relaxed each charge at fixed volume and spin, first in r²SCAN (500 eV) from distorted starts and from the neighbouring charges' structures, and then in HSE06 (450 eV) from the best of those, at Γ. Spin–orbit coupling and zero-point motion are left out. Charged cells have Kumagai and Oba's correction, and vertical levels that of Gake et al., both in our own code, with the film's dielectric constants from perturbation theory in r²SCAN, at Γ in one to three of its cells.", "known_error": "In our tests, mostly on vacancies, H and main-group guests in oxides and nitrides, a site's thermodynamic level in HSE06 moved by 0.05 eV in VASP at the same structures (root mean square), by 0.2 in a cell four times as large, and by 0.2 with 60% more starts, which moved a mean of six sites by 0.1. Most hardly moved, and a few by 1 eV or more. Those starts moved HSE06's vertical levels by 0.4 eV, and formation energies in both HSE06 and r²SCAN by 0.2, apart from two sites in Si₃N₄. Where we compared them, HSE06's gaps of such cells lay from about 1.5 eV under measured ones (SiO₂ and AlN) to about 1 over (Nb₂O₅), so whether a level near an edge is in a real film's gap isn't settled.", "check_against_measurements": "In HSE06, eleven vertical levels in amorphous oxides were 0.9 eV from measured absorption, photoemission and detrapping energies (root mean square), which misses our bar of 0.6, though an absorption also has the attraction that these leave out. The error in a change was 1.2 eV, against 2.1 for predicting none. HSE06's thermodynamic levels in two silicate glasses failed against redox potentials in melts: under 80% of pairs were in order, and changes were worse than predicting none. A melt compensates each charge and these cells don't, and the errors follow the defect's charge, by about 1 eV for each unit.", "definitions": "A level is the Fermi level at which two relaxed charges are equal in energy, whatever barrier lies between them. A vertical level keeps the atoms of its first charge, and has no attraction between electron and hole. Each method's edges are its own highest filled and lowest empty levels of the same cell with nothing added. They can be tail states, and they and the film's own traps can lie on the miscoordinated atoms that a fast quench leaves. U is the level at which a charge gains an electron less that at which it loses one. It is given only at sites where every carrier is on or beside the defect, and the spin on the Co changes in both steps with no bond between anions made or broken, so its mean needn't be the difference of the mean levels. A carrier counts as spread if under about half of it lies in a sphere of 15 atoms' volume. So small a cell can't hold a shallow, hydrogen-like state. A state with no unpaired electron is spin-restricted. Each method has its own state of each charge, which is the lowest that it found, except that one with a spread carrier has to be 0.7 eV lower to count, and one with a carrier trapped elsewhere 0.5 eV. Charges that weren't tried can be lower, as the film itself can trap further carriers. A bond is any contact within 0.45 Å of the covalent radii's sum that no third atom bridges at over 80°. Formation energies have the Fermi level at the method's own valence edge, and exchange atoms with fcc Co and hcp Hf. They leave out what the glass itself gained, where undoing the defect shows a gain. If the Co held all the change, its formal valence would be the charge plus 4. An atom's spin or share is that in its Voronoi cell.", "charges_tried": ["+1", "0", "−1", "−2", "−3"], "site": "3 of 6", "place_angstrom": [4.87, 4.41, 1.29], "bonds_of_the_Hf_that_was_there_in_r2scan": "O at 2.00, O at 2.03, O at 2.09, O at 2.10, O at 2.19, O at 2.27 Å", "the_host_cells_atoms_by_number_of_bonds_in_r2scan": {"Hf": {"5": 1, "6": 13, "7": 21, "8": 1}, "O": {"2": 1, "3": 49, "4": 21, "5": 1}}, "structure_before_relaxing_made_from_the_r2scan_host": {"lattice_angstrom": [[10.938, -0.028, -0.03], [-0.025, 11.198, -0.152], [-0.032, -0.155, 10.97]], "positions_angstrom": {"Hf1": [6.68, 6.66, 3.52], "Hf2": [5.98, 1.16, 1.39], "Hf3": [10.53, 9.28, 6.73], "Hf4": [8.79, 0.35, 9.76], "Hf5": [5.12, 8.15, 1.07], "Hf6": [5.06, 5.29, 9.14], "Hf7": [2.03, 9.23, 1.51], "Hf8": [10.78, 1.2, 7.3], "Hf9": [0.88, 11.02, 4.26], "Hf10": [2.1, 4.07, 8.31], "Hf11": [7.64, 8.37, 9.2], "Hf12": [6.44, 10.15, 6.79], "Hf13": [2.28, 2.23, 1.56], "Hf14": [10.41, 8.07, 0.11], "Hf15": [1.04, 5.84, 5.53], "Hf16": [5.57, 2.1, 8.78], "Hf17": [10.15, 6.3, 8.27], "Hf18": [4.31, 5.18, 5.21], "Hf19": [6.79, 6.37, 6.71], "Hf20": [10.22, 4.42, 2.96], "Hf21": [9.7, 7.99, 3.35], "Hf22": [2.2, 5.89, 10.92], "Hf23": [1.15, -0.02, 10.28], "Hf24": [4.48, 10.11, 9.85], "Hf25": [7.17, 3.62, 3.73], "Hf26": [3.73, 8.35, 4.34], "Hf27": [1.99, 2.65, 5.27], "Hf28": [8.8, 1.16, 4.87], "Hf29": [8.14, 5.59, 0.51], "Hf30": [3.17, 10.43, 6.83], "Hf31": [6.45, 10.24, 3.34], "Hf32": [9.12, 10.87, 1.59], "Hf33": [5.0, 1.33, 5.14], "Hf34": [8.44, 3.49, 8.12], "Hf35": [10.64, 3.07, 10.77], "O36": [4.13, 3.11, 4.81], "O37": [10.12, 0.3, 3.44], "O38": [2.72, 10.81, 8.86], "O39": [5.93, 8.7, 10.24], "O40": [3.45, 8.84, 10.97], "O41": [2.77, 8.72, 6.07], "O42": [6.44, 3.84, 8.11], "O43": [6.55, 6.6, 8.76], "O44": [6.88, 2.2, 5.1], "O45": [9.47, 10.98, 6.2], "O46": [2.85, 4.48, 1.15], "O47": [9.28, 4.02, 1.08], "O48": [10.67, 6.25, 3.95], "O49": [9.57, 6.83, 1.56], "O50": [7.49, 10.39, 8.51], "O51": [5.23, 0.78, 10.31], "O52": [7.72, 0.53, 11.42], "O53": [2.3, 9.81, 3.5], "O54": [0.19, 7.32, 6.65], "O55": [2.79, 6.46, 4.64], "O56": [10.61, 10.83, 8.56], "O57": [3.47, 7.97, 2.3], "O58": [5.57, 10.28, 1.34], "O59": [8.95, 9.64, -0.3], "O60": [5.37, 0.91, 7.2], "O61": [8.14, 7.46, 4.57], "O62": [7.1, 8.33, 7.02], "O63": [10.7, 9.17, 4.68], "O64": [1.09, 4.36, 10.06], "O65": [9.1, 3.02, 3.86], "O66": [0.47, 6.8, 9.77], "O67": [8.19, 9.33, 2.62], "O68": [4.89, 10.07, 5.2], "O69": [5.29, 7.09, 5.11], "O70": [1.27, 7.32, 1.15], "O71": [0.41, 4.92, 7.39], "O72": [1.51, 1.97, 10.61], "O73": [8.54, 5.43, 7.22], "O74": [4.37, 6.29, 0.14], "O75": [7.69, 0.67, 2.88], "O76": [10.01, 2.09, 9.04], "O77": [4.01, 3.38, 8.98], "O78": [9.32, 4.5, 9.63], "O79": [0.77, 4.07, 4.46], "O80": [5.13, 5.16, 3.13], "O81": [9.46, 8.28, 8.15], "O82": [4.26, 2.41, 1.27], "O83": [7.54, 1.86, 9.11], "O84": [6.68, 6.8, 1.4], "O85": [0.9, 9.48, -0.3], "O86": [7.26, 10.9, 5.1], "O87": [6.61, 5.03, 5.09], "O88": [9.15, 2.34, 6.62], "O89": [2.61, 4.49, 6.27], "O90": [5.66, 8.41, 3.12], "O91": [1.95, 1.58, 3.46], "O92": [3.05, 0.81, 5.67], "O93": [2.23, 11.33, 0.97], "O94": [5.2, 0.71, 3.31], "O95": [0.23, 1.56, 5.35], "O96": [3.02, 5.78, 8.99], "O97": [1.09, 10.68, 6.47], "O98": [4.92, 5.58, 7.08], "O99": [10.31, 0.84, 0.31], "O100": [0.56, 3.38, 1.78], "O101": [10.72, 9.29, 1.93], "O102": [6.3, 4.62, -0.23], "O103": [8.11, 5.24, 2.87], "O104": [4.79, 9.66, 7.92], "O105": [6.48, 3.09, 1.97], "O106": [8.74, 6.89, 10.13], "O107": [1.59, 2.31, 7.4], "Co108": [4.87, 4.41, 1.29]}}, "gap_in_hse06_ev": 5.76, "gap_in_r2scan_ev": 4.62, "levels": [{"charges": "+1/0", "above_valence_edge_in_hse06_ev": 1.57, "below_conduction_edge_in_hse06_ev": 4.18, "above_valence_edge_in_r2scan_ev": 0.59}, {"charges": "0/−1", "above_valence_edge_in_hse06_ev": 1.4, "below_conduction_edge_in_hse06_ev": 4.36, "above_valence_edge_in_r2scan_ev": 0.92, "notes_on_hse06": ["Here the spin changes on the atoms beside the Co, and hardly on the Co itself."]}, {"charges": "−1/−2", "above_valence_edge_in_hse06_ev": 2.31, "below_conduction_edge_in_hse06_ev": 3.44, "above_valence_edge_in_r2scan_ev": 1.9}, {"charges": "−2/−3", "above_valence_edge_in_hse06_ev": 5.35, "below_conduction_edge_in_hse06_ev": 0.41, "above_valence_edge_in_r2scan_ev": 5.02, "notes_on_hse06": ["Here a carrier lies mainly on the film's atoms beyond the defect's first neighbours at charge −3, in a trap that the film has anyway or that the defect made."]}, {"charges": "+1/−1", "above_valence_edge_in_hse06_ev": 1.49, "below_conduction_edge_in_hse06_ev": 4.27, "above_valence_edge_in_r2scan_ev": 0.75}], "vertical_levels": [{"from_charge": "+1", "to_charge": "0", "above_valence_edge_in_hse06_ev": 2.81, "below_conduction_edge_in_hse06_ev": 2.95}, {"from_charge": "0", "to_charge": "+1", "above_valence_edge_in_hse06_ev": -0.17, "below_conduction_edge_in_hse06_ev": 5.93, "notes_on_hse06": ["Here it lies within the valence band."]}, {"from_charge": "0", "to_charge": "−1", "above_valence_edge_in_hse06_ev": 3.04, "below_conduction_edge_in_hse06_ev": 2.72}, {"from_charge": "−1", "to_charge": "0", "above_valence_edge_in_hse06_ev": 0.14, "below_conduction_edge_in_hse06_ev": 5.62}, {"from_charge": "−1", "to_charge": "−2", "above_valence_edge_in_hse06_ev": 3.36, "below_conduction_edge_in_hse06_ev": 2.4}, {"from_charge": "−2", "to_charge": "−1", "above_valence_edge_in_hse06_ev": 1.3, "below_conduction_edge_in_hse06_ev": 4.46}], "states_in_hse06": [{"charge": "+1", "unpaired_electrons": 2, "carriers": "on or beside the defect", "lowest_of_the_charges_tried_at_fermi_levels": "below 1.49 eV", "formation_energy_in_r2scan_ev": 8.63, "correction_included_in_hse06_ev": -0.13, "bonds_of_the_added_Co": "O at 1.84, O at 1.93, O at 1.95, O at 1.95, O at 1.96 Å", "new_bonds_between_anions": ["O46–O82 at 1.45 Å"], "atoms_with_most_spin": [{"atom": "Co108", "spin": 1.89}], "other_minima": [{"uncorrected_energy_over_this_in_hse06_ev": 0.73, "unpaired_electrons": 4}, {"uncorrected_energy_over_this_in_hse06_ev": 0.81, "unpaired_electrons": 2}, {"uncorrected_energy_over_this_in_hse06_ev": 1.03, "unpaired_electrons": 2}, {"uncorrected_energy_over_this_in_hse06_ev": 1.29, "unpaired_electrons": 2}], "unpaired_electrons_tried_in_either_method": [0, 2, 4], "starts": {"HSE06": 8, "r²SCAN": 22}, "largest_force_ev_per_angstrom": 0.031, "relaxed_positions_of_atoms_that_moved_over_0.15_angstrom": {"Hf10": [2.24, 4.17, 8.26], "Hf13": [2.19, 2.03, 1.64], "Hf19": [6.89, 6.4, 6.59], "Hf22": [2.29, 6.47, 10.55], "Hf25": [7.07, 3.66, 3.58], "Hf35": [10.86, 3.31, 10.7], "O39": [5.83, 8.58, 10.17], "O40": [3.28, 8.44, 10.81], "O46": [3.71, 3.43, 1.51], "O47": [9.44, 4.12, 1.01], "O58": [5.24, 10.25, 1.09], "O60": [5.51, 1.0, 7.14], "O64": [1.44, 4.56, 10.15], "O66": [0.52, 7.0, 9.62], "O71": [0.55, 5.02, 7.4], "O74": [4.32, 6.06, 0.26], "O78": [9.61, 4.57, 9.49], "O82": [4.11, 2.16, 0.94], "O91": [1.89, 1.45, 3.52], "O92": [3.11, 0.87, 5.8], "O93": [2.29, 11.2, 0.91], "O96": [3.21, 5.93, 8.78], "O98": [5.08, 5.49, 6.98], "O99": [10.3, 0.65, 0.37], "O100": [0.72, 3.49, 1.77], "O102": [6.42, 4.72, -0.21], "O104": [4.8, 9.81, 7.98], "O105": [6.28, 3.1, 1.82], "Co108": [5.24, 4.63, 1.2]}}, {"charge": "0", "unpaired_electrons": 5, "carriers": "on or beside the defect", "formation_energy_in_r2scan_ev": 9.22, "bonds_of_the_added_Co": "O at 1.86, O at 1.87, O at 1.95, O at 1.97, O at 2.03 Å", "atoms_with_most_spin": [{"atom": "Co108", "spin": 3.19}, {"atom": "O46", "spin": 0.8, "from_the_added_atom_angstrom": 1.9, "bonds": "Co at 1.87, Hf at 2.08 Å"}, {"atom": "O74", "spin": 0.32, "from_the_added_atom_angstrom": 3.1, "bonds": "Hf at 2.12, Hf at 2.12, Hf at 2.16 Å"}, {"atom": "O80", "spin": 0.22, "from_the_added_atom_angstrom": 1.9, "bonds": "Co at 1.86, Hf at 2.20, Hf at 2.33, Hf at 2.42 Å"}], "other_minima": [{"uncorrected_energy_over_this_in_hse06_ev": 0.33, "unpaired_electrons": 3}, {"uncorrected_energy_over_this_in_hse06_ev": 0.43, "unpaired_electrons": 3}, {"uncorrected_energy_over_this_in_hse06_ev": 0.62, "unpaired_electrons": 1}, {"uncorrected_energy_over_this_in_hse06_ev": 2.75, "unpaired_electrons": 5, "carriers": "some trapped elsewhere in the film"}], "unpaired_electrons_tried_in_either_method": [1, 3, 5], "starts": {"HSE06": 6, "r²SCAN": 21}, "largest_force_ev_per_angstrom": 0.014, "relaxed_positions_of_atoms_that_moved_over_0.15_angstrom": {"Hf13": [2.28, 2.05, 1.63], "Hf22": [2.26, 6.19, 10.64], "Hf35": [10.78, 3.18, 10.73], "O40": [3.44, 9.01, 11.02], "O42": [6.51, 3.86, 8.25], "O46": [3.5, 5.0, 0.7], "O47": [9.42, 4.1, 1.04], "O64": [1.27, 4.45, 10.08], "O74": [4.36, 6.75, -0.22], "O78": [9.5, 4.52, 9.53], "O80": [5.26, 5.0, 3.06], "O82": [4.2, 2.48, 1.42], "O96": [3.05, 5.83, 8.76], "O100": [0.78, 3.49, 1.75], "O102": [6.24, 4.73, -0.11], "O105": [6.62, 3.02, 1.87], "Co108": [5.06, 4.22, 1.38]}}, {"charge": "−1", "unpaired_electrons": 4, "carriers": "on or beside the defect", "lowest_of_the_charges_tried_at_fermi_levels": "above 1.49 eV and below 2.31 eV", "formation_energy_in_r2scan_ev": 10.13, "correction_included_in_hse06_ev": 0.28, "bonds_of_the_added_Co": "O at 1.86, O at 1.97, O at 1.99, O at 2.00, O at 2.13 Å", "atoms_with_most_spin": [{"atom": "Co108", "spin": 3.18}, {"atom": "O46", "spin": 0.25, "from_the_added_atom_angstrom": 1.9, "bonds": "Co at 1.86, Hf at 2.08, Hf at 2.45 Å"}, {"atom": "O82", "spin": 0.14, "from_the_added_atom_angstrom": 2.0, "bonds": "Hf at 1.98, Co at 1.99, Hf at 2.10 Å"}, {"atom": "O102", "spin": 0.14, "from_the_added_atom_angstrom": 2.0, "bonds": "Co at 2.00, Hf at 2.15, Hf at 2.18 Å"}], "other_minima": [{"uncorrected_energy_over_this_in_hse06_ev": 0.15, "unpaired_electrons": 2}, {"uncorrected_energy_over_this_in_hse06_ev": 0.15, "unpaired_electrons": 2}], "unpaired_electrons_tried_in_either_method": [0, 2, 4], "starts": {"HSE06": 5, "r²SCAN": 17}, "largest_force_ev_per_angstrom": 0.019, "relaxed_positions_of_atoms_that_moved_over_0.15_angstrom": {"O40": [3.47, 9.06, 11.04], "O46": [3.06, 4.5, 1.08], "O74": [4.33, 6.61, -0.05], "O80": [5.26, 5.02, 3.09], "O84": [6.72, 6.95, 1.42], "O102": [6.2, 4.71, -0.08], "Co108": [4.88, 4.23, 1.34]}}, {"charge": "−2", "unpaired_electrons": 3, "carriers": "on or beside the defect", "lowest_of_the_charges_tried_at_fermi_levels": "above 2.31 eV and below 5.35 eV", "formation_energy_in_r2scan_ev": 12.03, "correction_included_in_hse06_ev": 0.75, "bonds_of_the_added_Co": "O at 1.99, O at 2.05, O at 2.08, O at 2.16, O at 2.17 Å", "atoms_with_most_spin": [{"atom": "Co108", "spin": 2.74}], "unpaired_electrons_tried_in_either_method": [1, 3], "starts": {"HSE06": 2, "r²SCAN": 18}, "largest_force_ev_per_angstrom": 0.013, "relaxed_positions_of_atoms_that_moved_over_0.15_angstrom": {"O40": [3.47, 9.07, 11.05], "O74": [4.34, 6.59, -0.02], "O80": [5.28, 5.04, 3.19], "O82": [4.24, 2.24, 1.34], "O84": [6.72, 6.95, 1.43], "O93": [2.07, 11.36, 1.03], "O105": [6.6, 3.0, 1.91], "Co108": [4.87, 4.19, 1.34]}}, {"charge": "−3", "unpaired_electrons": 2, "carriers": "some trapped elsewhere in the film", "lowest_of_the_charges_tried_at_fermi_levels": "above 5.35 eV", "formation_energy_in_r2scan_ev": 17.05, "correction_included_in_hse06_ev": 1.28, "bonds_of_the_added_Co": "O at 1.99, O at 2.05, O at 2.08, O at 2.16, O at 2.18 Å", "atoms_with_most_spin": [{"atom": "Co108", "spin": 2.73}, {"atom": "Hf3", "spin": -0.56, "from_the_added_atom_angstrom": 9.1, "bonds": "O at 2.05, O at 2.06, O at 2.15, O at 2.15, O at 2.23, O at 2.40 Å"}], "other_minima": [{"uncorrected_energy_over_this_in_hse06_ev": 0.0, "unpaired_electrons": 4}, {"uncorrected_energy_over_this_in_hse06_ev": 0.9, "unpaired_electrons": 0, "carriers": "on or beside the defect"}, {"uncorrected_energy_over_this_in_hse06_ev": 1.0, "unpaired_electrons": 0, "carriers": "on or beside the defect"}], "unpaired_electrons_tried_in_either_method": [0, 2, 4], "starts": {"HSE06": 4, "r²SCAN": 17}, "largest_force_ev_per_angstrom": 0.022, "relaxed_positions_of_atoms_that_moved_over_0.15_angstrom": {"O40": [3.46, 9.09, 11.05], "O74": [4.33, 6.6, -0.03], "O80": [5.27, 5.05, 3.19], "O82": [4.24, 2.24, 1.33], "O84": [6.7, 6.95, 1.43], "O93": [2.05, 11.36, 1.02], "O105": [6.6, 3.0, 1.91], "Co108": [4.86, 4.19, 1.34]}}]}